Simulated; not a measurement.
{"formula": "Yb3Pd2Ga9", "space_group": "Immm", "property": "surface energy and work function", "of": {"face": "(0 0 1)", "termination": "Yb, with 2 Ga at 0.57 Å beneath it as cut"}, "method": {"name": "r²SCAN on a slab", "program": "dft", "known_error": "In our r²SCAN tests, work functions were 0.2 eV too low on average and up to 0.7 (37 faces of 16 crystals), and five elements' mean surface energies within 21% of measurement; compounds' are untested."}, "notes": ["The surface stress is rough: in our test on one face of a metal, it went from 0.8 to 1.9 N/m with the mesh and the thickness.", "The cut breaks 29.8 Yb–Ga (3.04 to 3.35 Å), 9.9 Ga–Ga (2.70 Å) and 5.0 Yb–Yb (3.72 Å) bonds per nm², for the two new faces together.", "The slab is bare and stoichiometric. A learned potential (PET-OMat) chose its cut and starting positions, from which r²SCAN relaxed it. A reconstruction may have been missed, and no other thickness was tried.", "The values leave out spin–orbit coupling.", "The remaining notes are on the crystal's structure and ground state.", "r²SCAN binds trivalent Yb too weakly, by about 0.6 eV for each Yb atom beyond its usual error, and divalent YbCl₂ by 0.4, in our tests against measurement. It also puts Yb's filled 4f levels too high, which narrows the gap of a compound of divalent Yb or closes it."], "caution": "The crystal's structure or ground state is in some doubt; see the notes after the results.", "values": {"surface_energy_J_per_m2": 1.13, "work_function_eV": 3.52, "tensile_surface_stress_averaged_over_directions_N_per_m": 1.0, "outer_atoms_move_out_from_slab_middle_A": {"Yb": 0.04}}, "structure": {"cell": {"a": 4.222, "b": 9.548, "c": 12.441}, "sites": [["Yb", "2a", 0, 0, 0], ["Yb", "4i", 0, 0, 0.299], ["Pd", "4h", 0, 0.182, 0.5], ["Ga", "2d", 0.5, 0, 0.5], ["Ga", "8l", 0, 0.2817, 0.1379], ["Ga", "8l", 0, 0.3668, 0.3447]], "relaxed_in": "r²SCAN", "starting_structure": "a calculated one from the Materials Project", "slab": {"atoms": 28, "thickness_A": 12.4, "surface_cell": {"a": 4.22, "b": 9.55, "gamma": 90.0}}}, "ground_state": {"method": "r²SCAN", "program": "dft", "energy_above_hull_meV_per_atom": 0, "magnetic_order": "none"}, "notes_on_the_results": {"notes": ["The remaining notes are on the crystal's structure and ground state.", "Spin–orbit coupling takes the ground state's density of states at the Fermi level from 0.56 to 1.77 per eV per atom. So large a change may come from a sharp peak, and is then unreliable."]}, "run_times": {"this_property": ["The learned potential PET-OMat, first guess at the structure, which DFT may not use (14 atoms): 8 s on 4 vCPUs (AMD EPYC).", "The learned potential PET-OMat, screening and relaxations of candidate slabs, 4 runs (at most 112 atoms): from 37 s (1 face) to 5.1 min (14 faces) on 16 vCPUs (AMD EPYC), summing to 9.3 min.", "r²SCAN relaxation in a fixed cell, 5 runs (cell with vacuum): from 42 s (28 atoms, 36 k-points, 5 steps) to 11 min (56 atoms, 25 k-points, 6 steps) on 16 vCPUs (Intel Xeon), summing to 21 min.", "r²SCAN single point, 9 runs: from 54 s (70 atoms, 30 k-points, cell with vacuum) to 9.1 min (56 atoms, 49 k-points, cell with vacuum) on 16 vCPUs, summing to 29 min.", "Together these used 16 vCPU-hours.", "These runs were for 5 cuts of its faces together."]}}